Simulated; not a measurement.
{"formula": "LiUS2", "space_group": "R-3m", "property": "band gap", "method": {"name": "HSE06, without phonons or spin–orbit coupling", "program": "dft", "known_error": "In our tests HSE06 left no gap in two magnets that are measured to have one of about 1 eV or more."}, "notes": ["The calculation keeps the crystal's symmetry, so it could miss a gap that needs orbitals or charges to order, or atoms to pair.", "The remaining notes are on the crystal's structure and ground state.", "A partly filled 5f shell has several states in r²SCAN, and a calculation can end in one that is up to 0.1 eV per atom above the lowest, with another gap and another ranking of the magnetic orders.", "The ground state's moments on uranium are the spins alone, without the orbital moments that spin–orbit coupling brings. The real moments on uranium, and their order, may be quite different, or they may vanish.", "r²SCAN puts the filled 5f levels of uranium too high and the empty ones too low, which can close a gap.", "The ground state's two gaps alone don't show whether spin–orbit coupling has inverted the bands.", "r²SCAN can give a metal moments that are too large, or that the real one lacks, and can choose the wrong order."], "caution": "The crystal's structure or ground state is in some doubt; see the notes after the results.", "values": {"band_gap_eV": 0.0}, "structure": {"cell": {"a": 3.924, "c": 18.925}, "sites": [["Li", "3a", 0, 0, 0], ["U", "3b", 0, 0, 0.5], ["S", "6c", 0, 0, 0.253]], "relaxed_in": "r²SCAN", "starting_structure": "a calculated one from the Alexandria database"}, "ground_state": {"method": "r²SCAN", "program": "dft", "energy_above_hull_meV_per_atom": 41, "band_gap_eV": 0.0, "band_gap_with_spin_orbit_eV": 0.08, "magnetic_order": "antiferromagnetic"}, "notes_on_the_results": {"notes": ["The bands touch, cross or nearly do, so any gap is under 0.05 eV.", "The band edges aren't followed once the gap has closed, so how far the bands overlap or have crossed is unknown.", "The remaining notes are on the crystal's structure and ground state.", "The ground state's bands, in r²SCAN, touch or overlap only slightly, and that functional can close a real gap."]}, "run_times": {"this_property": ["HSE06 single point with band energies, 3 runs (8 atoms, 98 k-points, bands at 10 k-points, spin-polarised): 4.0 to 8.7 min each on 16 vCPUs, summing to 19 min.", "PBEsol+U single point, 3 runs (8 atoms, 16 k-points, spin-polarised): 6 to 7 s each on 4 vCPUs (Intel Xeon), summing to 19 s.", "PBEsol+U search for the lowest filling of the orbitals (8 atoms, 16 k-points, spin-polarised, light settings): 11 s on 4 vCPUs (Intel Xeon).", "HSE06 single point with band energies, with its SCF unconverged, 2 runs (8 atoms, 98 k-points, bands at 10 k-points, spin-polarised): 79 s to 1.9 min each on 16 vCPUs (Intel Xeon).", "Together these used 6.0 vCPU-hours."]}}